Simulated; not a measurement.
{"formula": "Ba4In3Ga", "space_group": "Pmm2", "property": "electric field gradients and quadrupole couplings", "method": {"name": "r²SCAN", "program": "dft", "known_error": "These runs use the DFT code's usual PAW data, as the ground state did."}, "notes": ["The gradients are for atoms at rest. Vzz is the tensor's principal value of largest size. A coupling is the size of eQVzz/h, for the isotope's tabulated quadrupole moment Q (Stone, IAEA, INDC(NDS)-0833, 2021). A site's number counts its element's sites in the structure's order.", "Spin–orbit coupling is left out, which can move the gradients at and beside In. In our tests it moved some heavy elements' by next to nothing, and Bi's in Bi₂Se₃ by over half.", "The gradients are those of the magnetic state, whose order, uneven filling of the orbitals or slight distortion can give a site a gradient or an asymmetry that the structure's symmetry forbids. Where it makes a site's atoms differ, the largest is given. An NQR line leaves out the hyperfine field of that order, which would split it."], "caution": "The crystal's structure or ground state is in some doubt; see the notes after the results.", "values": {"sites": {"Ba1": {"Vzz_1e21_V_per_m2": 1.71, "asymmetry": 0.67, "isotope": "137Ba", "quadrupole_coupling_size_MHz": 9.75, "highest_NQR_line_MHz": 5.23}, "Ba2": {"Vzz_1e21_V_per_m2": -1.67, "asymmetry": 0.6, "isotope": "137Ba", "quadrupole_coupling_size_MHz": 9.52, "highest_NQR_line_MHz": 5.04}, "Ba3": {"Vzz_1e21_V_per_m2": 3.09, "asymmetry": 0.5, "isotope": "137Ba", "quadrupole_coupling_size_MHz": 17.6, "highest_NQR_line_MHz": 9.17}, "Ba4": {"Vzz_1e21_V_per_m2": 3.14, "asymmetry": 0.53, "isotope": "137Ba", "quadrupole_coupling_size_MHz": 17.9, "highest_NQR_line_MHz": 9.36}, "In1": {"Vzz_1e21_V_per_m2": 12.2, "asymmetry": 0.31, "isotope": "115In", "quadrupole_coupling_size_MHz": 228, "highest_NQR_line_MHz": 37.7}, "In2": {"Vzz_1e21_V_per_m2": 12.1, "asymmetry": 0.28, "isotope": "115In", "quadrupole_coupling_size_MHz": 226, "highest_NQR_line_MHz": 37.5}, "In3": {"Vzz_1e21_V_per_m2": 9.69, "asymmetry": 0.58, "isotope": "115In", "quadrupole_coupling_size_MHz": 181, "highest_NQR_line_MHz": 29.3}, "Ga": {"Vzz_1e21_V_per_m2": 5.37, "asymmetry": 0.55, "Vzz_axis": "along a", "isotope": "69Ga", "quadrupole_coupling_size_MHz": 22.2, "highest_NQR_line_MHz": 11.6}}}, "structure": {"cell": {"a": 4.743, "b": 4.986, "c": 13.552}, "sites": [["Ba", "1a", 0, 0, 0], ["Ba", "1b", 0, 0.5, 0.2773], ["Ba", "1c", 0.5, 0, 0.4951], ["Ba", "1d", 0.5, 0.5, 0.7878], ["In", "1a", 0, 0, 0.7071], ["In", "1b", 0, 0.5, 0.575], ["In", "1c", 0.5, 0, 0.2008], ["Ga", "1d", 0.5, 0.5, 0.0741]], "relaxed_in": "r²SCAN", "starting_structure": "a calculated one from the Alexandria database"}, "ground_state": {"method": "r²SCAN", "program": "dft", "energy_above_hull_meV_per_atom": 41, "magnetic_order": "antiferromagnetic"}, "notes_on_the_results": {"notes": ["At Ba1, Ba2, Ba3, Ba4, In1, In2 and In3, a coarser mesh of k-points may change the gradient by up to a quarter, or by 0.04 × 10²¹ V/m² where it is small.", "The remaining notes are on the crystal's structure and ground state.", "Only some starts reach its moments, and DFT often gives such a metal moments that the real one lacks, so this one's may not be real."]}, "run_times": {"this_property": ["r²SCAN single point with electric field gradients (16 atoms, 300 k-points, spin-polarised): 1.9 min on 16 vCPUs (Intel Xeon).", "r²SCAN single point with electric field gradients on a coarser k-mesh as a check (16 atoms, 144 k-points, spin-polarised): 1.8 min on 16 vCPUs (Intel Xeon).", "Together these used 58 vCPU-minutes."]}}